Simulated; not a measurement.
{"formula": "Cu3Mn(PO4)4", "space_group": "Pm", "property": "relaxed structure and formation energy", "method": {"name": "r²SCAN+U (U = 3 eV on Cu and 1.7 eV on Mn)", "program": "dft", "known_error": "On oxides, oxysalts and halides of mono- and divalent Cu in our tests, each left out of the fit of its elements' energies, it missed measured formation enthalpies by 0.02 eV per atom on average. Its competing phases and elements may have used one too. Put on one zero, their energies agreed within 0.13 meV per atom in nine of ten, but about one magnetic run in fifty ended in another state."}, "notes": ["A learned potential took the relaxation's first steps, and DFT finished it. No distortion of lower symmetry was looked for, except any that an order of spins or orbitals brings, so the crystal may be unstable against one.", "The hull is built from a list of measured and predicted phases of these elements, in the same method. Most of those were relaxed by a learned potential and then loosely by DFT, which in a few left the potential's cell as it was.", "The energies of the metals with a U, and of O₂, F₂ and Cl₂, each have a shift that is fitted to measured formation enthalpies.", "A label such as Cu1 counts that element's sites, in the structure's order.", "The formation energy is relative to Cu's fitted energy, Mn's fitted energy, black P (measured enthalpies usually start from red P or else from white P, which lies higher) and O₂'s fitted energy.", "Our list of phases has no other structure of this formula, so none was compared.", "In our tests on ten oxides and oxychlorides of divalent Cu, the gap in r²SCAN with a U missed measured ones by 0.4 eV on average, and was from 1.0 too narrow to 0.4 too wide.", "r²SCAN+U can choose the wrong magnetic order, or give one to a crystal that really has none.", "Where Cu is beyond divalent, the gap and the moments can be false: r²SCAN with a U gave both to LaCuO₃, whose films are paramagnetic metals (Wang et al., arXiv:2504.07369, 2025)."], "caution": "Some of these results are doubtful; see the notes after them.", "values": {"formation_energy_eV_per_atom": -1.78, "energy_above_hull_meV_per_atom": 123, "band_gap_eV": 0.18, "gap_is_direct": false, "least_direct_gap_eV": 0.21, "density_g_per_cm3": 3.53, "volume_Å3_per_atom": 12.27, "magnetic_order": "ferromagnetic", "kind_of_order_is_decided_in_this_method": false, "net_moment_μB_per_formula_unit": 4.0, "dimensions_of_bonding": 3, "is_polar": true, "nearest_neighbours_Å": {"P–O": 1.52, "Cu–O": 1.82, "Mn–O": 1.86}, "neighbours": {"Cu1, Cu2 and Cu3": "4 O at 1.82 to 1.88 Å [CuO₄, with angles of 89 to 164°]", "Mn": "6 O (4 at 1.86 to 1.94 and 2 at 2.30 Å)", "P1, P2, P3 and P4": "4 O at 1.52 to 1.56 Å", "O1, O2, O3, O4, O5, O7, O9 and O11": "1 P at 1.53 to 1.54 Å and 1 Cu at 1.82 to 1.85 Å (P–O–Cu 119 to 137°)", "O6, O8 and O12": "1 P at 1.52 to 1.55 Å and 1 Mn at 1.86 to 1.94 Å (P–O–Mn 128 to 140°)", "O10": "1 P at 1.56 Å, 1 Cu at 1.88 Å (P–O–Cu 129°) and 1 Mn at 2.30 Å"}, "shortest_distances_of_other_pairs_Å": {"Cu–Mn": 3.77}, "lowest_mixture_of_other_formulas": [{"formula": "Cu2P2O7", "space_group": "C2/c", "share_of_atoms": 0.688, "formation_energy_eV_per_atom": -1.918, "structure_is_from": "the Materials Project"}, {"formula": "MnPO4", "space_group": "P2_1/c", "share_of_atoms": 0.25, "formation_energy_eV_per_atom": -2.34, "structure_is_by_analogy": true}, {"formula": "O2", "share_of_atoms": 0.062}], "energy_above_that_mixture_meV_per_atom": 123}, "structure": {"cell": {"a": 5.023, "b": 5.945, "c": 9.865, "beta": 91.92}, "sites": [["Cu", "1a", 0, 0, 0], ["Cu", "1a", 0.2429, 0, 0.4948], ["Cu", "1b", 0.5039, 0.5, 0.8784], ["Mn", "1b", 0.8186, 0.5, 0.3945], ["P", "1a", 0.4291, 0, 0.8014], ["P", "1a", 0.8093, 0, 0.2914], ["P", "1b", 0.3192, 0.5, 0.5781], ["P", "1b", 0.9481, 0.5, 0.0798], ["O", "1a", 0.111, 0, 0.319], ["O", "1a", 0.1305, 0, 0.8279], ["O", "1a", 0.4608, 0, 0.6474], ["O", "1a", 0.7647, 0, 0.1367], ["O", "1b", 0.2749, 0.5, 0.7306], ["O", "1b", 0.6159, 0.5, 0.5535], ["O", "1b", 0.6453, 0.5, 0.0532], ["O", "1b", 1.0023, 0.5, 0.2341], ["O", "2c", 0.0893, 0.3004, 0.0137], ["O", "2c", 0.157, 0.3075, 0.507], ["O", "2c", 0.5822, 0.1988, 0.8672], ["O", "2c", 0.6717, 0.2047, 0.3557]], "relaxed_in": "r²SCAN+U (U = 3 eV on Cu and 1.7 eV on Mn)", "before_relaxation": {"source": "a calculated one from the Alexandria database", "space_group": "Pm", "cell": {"a": 5.289, "b": 6.039, "c": 10.045, "beta": 92.18}, "sites": [["Cu", "1a", 0, 0, 0], ["Cu", "1a", 0.2138, 0, 0.4985], ["Cu", "1b", 0.5, 0.5, 0.8677], ["Mn", "1b", 0.7719, 0.5, 0.3797], ["P", "1a", 0.4119, 0, 0.7983], ["P", "1a", 0.8001, 0, 0.2896], ["P", "1b", 0.3043, 0.5, 0.5711], ["P", "1b", 0.9319, 0.5, 0.0729], ["O", "1a", 0.0882, 0, 0.324], ["O", "1a", 0.1282, 0, 0.8286], ["O", "1a", 0.4325, 0, 0.6447], ["O", "1a", 0.7737, 0, 0.1352], ["O", "1b", 0.2728, 0.5, 0.7238], ["O", "1b", 0.5863, 0.5, 0.5418], ["O", "1b", 0.6435, 0.5, 0.0411], ["O", "1b", 0.9717, 0.5, 0.226], ["O", "2c", 0.0745, 0.3025, 0.0103], ["O", "2c", 0.1463, 0.3063, 0.5051], ["O", "2c", 0.5655, 0.1969, 0.8599], ["O", "2c", 0.6606, 0.2006, 0.3482]]}}, "notes_on_the_results": {"notes": ["The magnetic order is undecided, since the lowest states are too close to rank with confidence.", "Occupations of the d shells' natural orbitals, out of 1 for each spin, with U = 3 eV on Cu and 1.7 eV on Mn: Cu1, majority 0.99 × 3, 0.98, 0.65 and minority 0.99 × 3, 0.98, 0.57; Cu2, majority 0.99 × 3, 0.98, 0.83 and minority 0.99 × 3, 0.98, 0.42; Cu3, majority 0.99 × 3, 0.98, 0.65 and minority 0.99 × 3, 0.98, 0.56; Mn, majority 0.99 × 3, 0.89, 0.45 and minority 0.24, 0.12, 0.09 × 2, 0.07.", "The electrons with a U may settle in several states, and this is the lowest that a search found in this cell.", "The band gap is indirect, from a point near k = (0.13, 0.14, −0.51) to a point near k = (0.4, 0.14, −0.04). Both edges of the gap belong to the majority spin. The least direct gap within one spin lies at a point near k = (0.25, 0.17, −0.08). Here k is in the reciprocal axes of the conventional cell."]}, "run_times": {"relaxation_and_ground_state": ["The learned potential PET-OMat, first guess at the structure, which DFT may not use (24 atoms): 13 s on 4 vCPUs (AMD EPYC).", "r²SCAN+U single point, 23 runs (spin-polarised): from 18 s (24 atoms, 36 k-points) to 2.4 min (96 atoms, 18 k-points, light settings) on 16 vCPUs (AMD EPYC), summing to 21 min.", "r²SCAN+U single point, 2 runs (24 atoms, 16 k-points, spin-polarised, light settings): 17 to 20 s each on 4 vCPUs (AMD EPYC).", "r²SCAN+U search for the lowest filling of the orbitals, 2 runs (24 atoms, spin-polarised, light settings): 33 s (12 k-points) and 56 s (8 k-points) on 4 vCPUs (AMD EPYC).", "r²SCAN+U relaxation, 5 runs (spin-polarised): from 1.7 min (24 atoms, 140 k-points, 9 steps) to 6.0 min (48 atoms, 96 k-points, 11 steps) on 16 vCPUs (AMD EPYC), summing to 22 min.", "r²SCAN+U single point, 2 runs (48 atoms, 36 k-points, spin-polarised, light settings): 3.0 to 4.8 min each on 16 vCPUs (AMD EPYC).", "r²SCAN+U single point with band energies, 4 runs (24 atoms, 140 k-points, spin-polarised): from 40 s (bands at 15 k-points) to 67 s (bands at 54 k-points) on 16 vCPUs (AMD EPYC), summing to 3.6 min.", "Together these used 15 vCPU-hours."]}}